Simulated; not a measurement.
{"material": "amorphous SiO₂/largely crystalline HfO₂ with an oxide layer of 50% Lu and 50% Ti", "family": "dipole layers between amorphous silica and largely crystalline hafnia", "design": {"dopant": "Lu", "codopant": "Ti", "share": 50}, "added_cations_1e14_per_cm2": {"Lu": 3.63, "Ti": 3.63}, "method": "Learned potentials made this structure. NEP89 quenched the two films, and PET-MAD relaxed them, and then, with every mass set to 25 u, melted the middle of the stack at 5000 K, held it at 3200 K for 4.5 ps, cooled it to 1400 K in 9 ps and then to 100 K, and relaxed it. r²SCAN at 500 eV (PAW, Γ point, dipole correction) then relaxed it for up to 12 steps, towards 0.12 eV/Å. Atoms tagged 0 stayed where the potentials put them, and those tagged 2 moved as one body. The undoped stacks' and crystalline oxides' values were calculated beforehand in the DFT code, with the same PAW files. A threshold shift is the vacuum step of a blank, which is the same stack with a layer of HfO₂, less this stack's.", "check_against_measurements": "This method missed its check: for six elements, differences between mean shifts were 0.32 V off, where 0.25 was allowed and predicting no change gives 0.44. That supports a large change's direction, and not its size. The other quantities are unchecked. No measured shift was compared for Lu. Measured with Ti alone, in other stacks: about +0.25 V for 1 nm of its oxide (Maeng et al., Applied Physics Letters 96, 082905, 2010).", "limits": "There is no silicon channel, gate metal or fixed charge, and the layer was put at the interface by hand. The potentials have no explicit long-range electrostatics. PET-MAD's energies favour large dipoles more than r²SCAN's do, so it probably exaggerates differences between layers. The slab's free faces can set its gap. The melt's height is fixed by an assumed volume for each oxide, which the added thickness mostly repeats.", "note": "This is one small glass. Its step scatters from glass to glass by 0.6 to 1.2 V, depending on the layer, so only the mean of many is a prediction. A state's shares are as the DFT code divides it among the atoms, and another division would give other shares.", "zero_of_the_shifts": "The blank only adds HfO₂ to HfO₂, which should shift nothing, yet its vacuum step lies 0.26 ± 0.05 V from that of the stack with no layer, for an unknown cause. So the zero of these shifts is unsure by about that much, and those from the blank were mostly more negative than the measured ones. This layer's mean shift is negative from the blank and positive from the stack with no layer, so the calculation doesn't show which way it moves a threshold.", "threshold_shift_of_all_cells_V": {"mean": -0.128, "standard_error": 0.069, "cells": 127, "mean_from_the_stack_with_no_layer": 0.135}, "r2SCAN": {"vacuum_step_hafnia_less_silica_eV": -2.368, "slab_gap_eV": 2.592, "highest_filled_state_shares": {"Si": 0.04, "O": 0.92, "Hf": 0.0, "Lu": 0.04, "Ti": 0.0}, "lowest_empty_state_shares": {"Si": 0.0, "O": 0.18, "Hf": 0.03, "Lu": 0.0, "Ti": 0.79}, "threshold_shift_V": 0.964, "largest_force_left_eV_per_angstrom": 0.092, "dopants": {"Lu": {"effective_coordination_number": 5.36, "oxygen_bond_angstrom": 2.212, "share_of_its_oxygens_on_Si": 0.48, "share_of_its_oxygens_on_Hf": 0.52}, "Ti": {"effective_coordination_number": 4.11, "oxygen_bond_angstrom": 1.878, "share_of_its_oxygens_on_Si": 0.33, "share_of_its_oxygens_on_Hf": 0.72}}, "Si_O_Si_bridges": 40, "oxygens_on_one_Si": 16, "O_O_bonds": 0}, "structure_from_the_learned_potentials": {"cell_angstrom": [10.5, 10.5, 29.0], "elements": "Si O Si O O Si Si O Si O O O O Si O Si O O O O Si O Si O O Si Si Si O O O O Si O O Si O O O Si O O O Si O Si O O O O O O O Si Si O O O O O O O Si Si Si O Si O O Si O O O Hf O O O Hf Hf O Hf O O O O O O O O O O Hf O O O Hf O O O Hf O O O O O Hf O O O Hf O Hf O Hf Hf O Hf O O O O O Hf Hf O Hf Hf O O O Hf O Hf Hf O O Hf O O O Hf O Hf Hf O Lu Ti O O O Lu O Lu Lu O O O Ti O O O O O Ti O Ti", "tags": "0000110001101111111110100001111010101101010011010100110011100000000011001221112122121221222111111121221122212212212212111222111122122112212221111111111111111111111111", "positions_angstrom": [[4.75, 7.036, 8.678], [2.42, 5.132, 5.932], [0.911, 1.338, 6.197], [9.968, 1.146, 5.428], [3.935, 2.302, 15.148], [8.584, 4.982, 9.609], [4.015, 5.354, 6.31], [6.361, 6.863, 8.888], [9.177, 10.267, 5.861], [8.288, 6.393, 10.357], [8.026, 0.797, 12.051], [8.077, 5.046, 8.031], [0.147, 2.322, 11.739], [3.908, 0.367, 10.835], [4.857, 1.256, 17.461], [7.374, 7.559, 13.197], [1.89, 4.111, 10.722], [6.467, 7.185, 11.87], [4.44, 0.773, 9.338], [10.2, 7.871, 9.81], [1.314, 4.733, 9.328], [4.184, 5.686, 7.919], [2.921, 8.097, 10.796], [8.884, 2.545, 8.143], [4.571, 6.675, 5.522], [6.017, 2.934, 6.285], [1.333, 4.062, 6.526], [6.86, 0.165, 11.07], [2.142, 8.746, 9.494], [8.056, 3.785, 10.61], [3.698, 9.376, 11.389], [9.097, 10.41, 7.501], [7.702, 5.978, 15.607], [2.568, 8.235, 5.541], [2.36, 1.027, 10.949], [8.727, 3.839, 7.17], [8.974, 7.743, 12.789], [7.058, 1.118, 9.743], [7.56, 3.459, 6.08], [7.005, 7.455, 10.354], [10.188, 4.301, 6.532], [4.034, 7.694, 19.862], [1.618, 2.688, 5.691], [0.97, 7.788, 8.894], [1.649, 6.279, 9.036], [0.722, 0.792, 11.15], [4.386, 8.223, 7.618], [9.16, 6.599, 15.908], [6.209, 0.022, 7.537], [10.121, 0.754, 9.903], [0.701, 8.116, 7.359], [10.209, 9.089, 5.341], [10.189, 4.745, 9.516], [1.037, 3.747, 12.084], [6.171, 10.5, 5.907], [0.667, 1.459, 7.797], [7.119, 9.129, 10.471], [10.386, 4.817, 12.308], [4.125, 7.183, 10.144], [5.818, 1.536, 5.446], [7.659, 10.104, 5.331], [1.819, 3.884, 8.047], [4.148, 8.184, 5.995], [5.887, 1.155, 8.646], [1.2, 8.951, 6.055], [4.926, 4.071, 5.892], [9.696, 1.158, 8.387], [5.078, 9.391, 5.406], [7.178, 6.216, 14.112], [5.16, 2.306, 16.179], [1.77, 10.483, 6.067], [5.759, 2.565, 7.856], [1.937, 0.663, 15.996], [4.31, 2.512, 23.245], [0.31, 9.516, 21.656], [3.952, 0.393, 19.735], [10.317, 3.567, 15.568], [2.592, 0.69, 18.221], [6.976, 7.762, 22.142], [0.824, 1.868, 17.777], [4.312, 6.011, 23.244], [3.167, 0.763, 23.666], [6.494, 0.528, 19.739], [5.609, 7.76, 23.614], [3.705, 8.216, 15.282], [0.312, 6.014, 21.656], [5.56, 9.514, 21.658], [9.444, 7.692, 19.502], [0.357, 4.262, 23.611], [8.086, 2.512, 21.853], [8.088, 6.012, 21.851], [1.89, 8.789, 16.091], [1.48, 8.058, 20.026], [8.67, 9.81, 17.336], [3.152, 2.638, 18.74], [3.477, 4.516, 17.962], [5.175, 3.843, 16.773], [9.255, 0.594, 19.602], [8.416, 4.262, 23.664], [9.212, 5.67, 20.003], [5.557, 2.513, 21.658], [3.168, 7.763, 23.666], [9.465, 1.137, 14.79], [6.048, 9.194, 17.627], [0.307, 2.511, 21.654], [9.562, 2.511, 23.241], [3.166, 4.263, 23.669], [0.324, 10.185, 12.201], [5.608, 4.261, 23.614], [9.564, 9.511, 23.244], [7.568, 4.49, 20.098], [9.561, 6.011, 23.241], [0.36, 0.763, 23.613], [6.758, 4.503, 18.154], [1.725, 4.262, 22.14], [2.838, 9.513, 21.854], [10.4, 2.165, 19.494], [5.56, 6.012, 21.657], [6.843, 7.949, 19.933], [2.212, 5.54, 19.091], [10.343, 4.209, 19.27], [8.418, 0.764, 23.669], [4.312, 9.512, 23.243], [6.975, 0.762, 22.143], [6.845, 2.588, 18.519], [10.241, 0.444, 16.551], [10.438, 9.406, 19.629], [5.059, 4.282, 19.292], [2.835, 2.513, 21.856], [2.839, 6.011, 21.854], [5.057, 2.155, 19.552], [5.608, 0.764, 23.616], [1.724, 0.762, 22.139], [1.982, 2.681, 15.234], [0.932, 9.729, 17.872], [8.087, 9.513, 21.86], [1.727, 7.762, 22.14], [1.369, 0.748, 20.001], [8.418, 7.759, 23.668], [0.359, 7.764, 23.612], [6.974, 4.262, 22.14], [2.153, 4.24, 16.443], [5.251, 9.217, 19.606], [7.171, 0.735, 17.676], [5.376, 0.602, 11.645], [7.875, 7.894, 17.963], [4.8, 7.92, 16.629], [1.966, 7.359, 11.825], [1.893, 3.295, 13.37], [6.551, 6.7, 16.617], [9.234, 9.794, 13.579], [8.493, 5.736, 18.161], [0.119, 5.338, 16.928], [10.438, 6.873, 11.629], [6.654, 1.738, 15.83], [8.841, 1.899, 17.149], [3.378, 9.063, 17.671], [2.643, 7.305, 18.81], [0.158, 9.307, 15.242], [1.38, 7.141, 17.036], [7.686, 4.387, 16.084], [4.077, 6.49, 17.459], [7.179, 8.964, 13.942], [8.686, 2.788, 15.38], [8.232, 3.173, 13.51], [8.657, 2.662, 11.931]]}, "structure_after_r2SCAN": {"cell_angstrom": [10.5, 10.5, 29.0], "elements": "Si O Si O O Si Si O Si O O O O Si O Si O O O O Si O Si O O Si Si Si O O O O Si O O Si O O O Si O O O Si O Si O O O O O O O Si Si O O O O O O O Si Si Si O Si O O Si O O O Hf O O O Hf Hf O Hf O O O O O O O O O O Hf O O O Hf O O O Hf O O O O O Hf O O O Hf O Hf O Hf Hf O Hf O O O O O Hf Hf O Hf Hf O O O Hf O Hf Hf O O Hf O O O Hf O Hf Hf O Lu Ti O O O Lu O Lu Lu O O O Ti O O O O O Ti O Ti", "tags": "0000110001101111111110100001111010101101010011010100110011100000000011001221112122121221222111111121221122212212212212111222111122122112212221111111111111111111111111", "positions_angstrom": [[4.75, 7.036, 8.678], [2.42, 5.132, 5.932], [0.911, 1.338, 6.197], [9.968, 1.146, 5.428], [3.952, 2.593, 15.138], [8.586, 5.01, 9.598], [4.015, 5.354, 6.31], [6.361, 6.863, 8.888], [9.177, 10.267, 5.861], [8.279, 6.411, 10.364], [8.032, 0.862, 12.04], [8.077, 5.046, 8.031], [0.163, 2.345, 11.728], [3.916, 0.363, 10.836], [4.948, 1.579, 17.402], [7.331, 7.682, 13.126], [1.89, 4.146, 10.707], [6.424, 7.268, 11.82], [4.447, 0.752, 9.338], [10.195, 7.878, 9.802], [1.313, 4.757, 9.309], [4.184, 5.686, 7.919], [2.912, 8.104, 10.788], [8.884, 2.545, 8.143], [4.571, 6.675, 5.522], [6.017, 2.934, 6.285], [1.333, 4.062, 6.526], [6.866, 0.202, 11.062], [2.133, 8.758, 9.494], [8.058, 3.803, 10.59], [3.684, 9.378, 11.401], [9.097, 10.41, 7.501], [7.749, 6.219, 15.524], [2.568, 8.235, 5.541], [2.374, 1.042, 10.948], [8.727, 3.839, 7.17], [8.929, 7.866, 12.721], [7.058, 1.152, 9.741], [7.56, 3.459, 6.08], [7.013, 7.499, 10.321], [10.188, 4.301, 6.532], [4.011, 8.072, 19.838], [1.618, 2.688, 5.691], [0.97, 7.788, 8.894], [1.66, 6.292, 9.006], [0.735, 0.816, 11.136], [4.386, 8.223, 7.618], [9.239, 6.804, 15.674], [6.209, 0.022, 7.537], [10.122, 0.769, 9.907], [0.701, 8.116, 7.359], [10.209, 9.089, 5.341], [10.191, 4.781, 9.514], [1.033, 3.775, 12.05], [6.171, 10.5, 5.907], [0.667, 1.459, 7.797], [7.146, 9.174, 10.436], [10.342, 4.805, 12.287], [4.114, 7.192, 10.137], [5.818, 1.536, 5.446], [7.659, 10.104, 5.331], [1.819, 3.884, 8.047], [4.148, 8.184, 5.995], [5.887, 1.155, 8.646], [1.2, 8.951, 6.055], [4.926, 4.071, 5.892], [9.696, 1.158, 8.387], [5.078, 9.391, 5.406], [7.142, 6.349, 14.051], [5.217, 2.626, 16.112], [1.77, 10.483, 6.067], [5.759, 2.565, 7.856], [1.967, 0.892, 15.893], [4.308, 2.894, 23.118], [0.308, 9.898, 21.53], [3.954, 0.768, 19.658], [10.337, 3.78, 15.443], [2.62, 1.016, 18.128], [6.974, 8.144, 22.015], [0.881, 2.196, 17.603], [4.31, 6.392, 23.117], [3.165, 1.144, 23.54], [6.5, 0.889, 19.659], [5.607, 8.142, 23.487], [3.72, 8.517, 15.211], [0.31, 6.396, 21.529], [5.558, 9.896, 21.531], [9.405, 8.068, 19.479], [0.355, 4.644, 23.484], [8.084, 2.894, 21.726], [8.086, 6.394, 21.724], [1.915, 9.09, 16.032], [1.455, 8.403, 19.906], [8.733, 10.105, 17.357], [3.192, 2.974, 18.561], [3.508, 4.867, 17.822], [5.23, 4.174, 16.677], [9.266, 0.996, 19.514], [8.414, 4.644, 23.537], [9.258, 6.036, 19.886], [5.555, 2.895, 21.531], [3.166, 8.145, 23.539], [9.409, 1.33, 14.716], [6.067, 9.528, 17.52], [0.305, 2.893, 21.527], [9.56, 2.893, 23.114], [3.164, 4.645, 23.542], [0.335, 10.231, 12.211], [5.606, 4.643, 23.487], [9.562, 9.893, 23.118], [7.617, 4.87, 19.978], [9.559, 6.393, 23.115], [0.358, 1.145, 23.486], [6.8, 4.86, 18.054], [1.723, 4.644, 22.014], [2.836, 9.895, 21.727], [10.432, 2.536, 19.32], [5.558, 6.394, 21.53], [6.802, 8.326, 19.829], [2.312, 5.849, 19.059], [10.389, 4.575, 19.093], [8.416, 1.146, 23.542], [4.31, 9.894, 23.116], [6.973, 1.144, 22.016], [6.897, 2.949, 18.438], [10.256, 0.712, 16.458], [10.412, 9.768, 19.515], [5.088, 4.627, 19.175], [2.833, 2.895, 21.729], [2.837, 6.393, 21.727], [5.075, 2.53, 19.435], [5.606, 1.146, 23.489], [1.722, 1.143, 22.012], [1.991, 2.927, 15.223], [0.968, 10.052, 17.798], [8.085, 9.894, 21.734], [1.725, 8.144, 22.013], [1.379, 1.135, 19.871], [8.416, 8.141, 23.541], [0.357, 8.145, 23.486], [6.972, 4.644, 22.013], [2.156, 4.58, 16.342], [5.206, 9.587, 19.484], [7.228, 1.084, 17.654], [5.379, 0.608, 11.645], [7.847, 8.235, 17.926], [4.846, 8.252, 16.529], [1.936, 7.344, 11.787], [1.916, 3.387, 13.333], [6.624, 6.975, 16.54], [9.21, 9.92, 13.547], [8.559, 6.125, 18.043], [0.132, 5.608, 16.786], [10.386, 6.881, 11.617], [6.714, 2.058, 15.766], [8.902, 2.193, 17.087], [3.425, 9.391, 17.606], [2.664, 7.618, 18.756], [0.15, 9.538, 15.215], [1.415, 7.435, 16.996], [7.763, 4.649, 16.063], [4.14, 6.836, 17.39], [7.128, 9.082, 13.88], [8.684, 3.022, 15.275], [8.164, 3.333, 13.451], [8.667, 2.73, 11.918]]}, "run_times": ["melt and quench of 2 cells with the learned potential PET-MAD, 64 runs (166 atoms): 2,174 to 5,168 s each on 4 vCPUs (AMD EPYC, Intel Xeon).", "r²SCAN relaxation, 128 runs (166 atoms): 127 to 1,199 s each on 16 vCPUs (AMD EPYC, Intel Xeon).", "HSE06 single point, 3 runs (166 atoms): 508 to 997 s each on 16 vCPUs (AMD EPYC, Intel Xeon)."]}